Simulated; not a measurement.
{"formula": "Cs2PdI2Cl2", "space_group": "Cmmm", "property": "effective masses", "method": {"name": "r²SCAN+rVV10 without spin–orbit coupling or phonons, as the bare bands' conductivity masses, averaged over each edge's carriers at 300 K", "program": "The DFT code and BoltzTraP2 26.3.1", "known_error": "In our tests against HSE06 with spin–orbit coupling, r²SCAN's mean masses were 8% off for the electrons of 12 semiconductors and 13% off for the holes of nine, which were mostly too light."}, "notes": ["A carrier's mass is the harmonic mean over directions.", "The distance to the next band is the least at one k-point, among the states within 0.1 eV of the edge.", "Spin–orbit coupling on its heavy atoms can change the masses markedly.", "Coordinates of k are in the reciprocal axes of the conventional cell.", "The remaining notes are on the crystal's structure and ground state.", "In our tests on compounds of Rh, Ir, Pd, Pt or Au with oxygen or a halogen, the gap in r²SCAN+rVV10 was typically 30 to 50% narrower than HSE06's, which may itself be too wide.", "With spin–orbit coupling a gap in r²SCAN+rVV10 is usually too narrow, so it needn't be nearer the real one than the gap without."], "structure": {"cell": {"a": 9.458, "b": 12.024, "c": 4.876}, "sites": [["Cs", "4e", 0.25, 0.25, 0], ["Pd", "2c", 0.5, 0, 0.5], ["I", "4h", 0.2199, 0, 0.5], ["Cl", "4j", 0, 0.3069, 0.5]], "relaxed_in": "r²SCAN+rVV10", "starting_structure": "a calculated one from the Open Quantum Materials Database"}, "values": {"electron_mass_mₑ": 0.57, "electron_masses_by_direction_mₑ": {"along a": 0.24, "along b": 0.93, "along c": 24}, "electron_density_of_states_mass_mₑ": 1.5, "effective_density_of_conduction_states_at_300_K_per_cm3": 4.5e+19, "conduction_bottom_at": "zone-boundary point k = (0, 1, 0)", "distance_to_the_next_conduction_band_eV": 3.2, "hole_mass_mₑ": 2.1, "hole_masses_by_direction_mₑ": {"along c": 1.3, "along a": 2.0, "along b": 7.8}, "hole_density_of_states_mass_mₑ": 2.2, "effective_density_of_valence_states_at_300_K_per_cm3": 8.3e+19, "valence_top_at": "zone-boundary point k = (0, 1, 0)", "distance_to_the_next_valence_band_eV": 0.29}, "ground_state": {"method": "r²SCAN+rVV10", "program": "dft", "energy_above_hull_meV_per_atom": 44, "magnetic_order": "none"}, "run_times": {"this_property": ["r²SCAN+rVV10 single point with band energies (7 atoms, 32 k-points, bands at 47 k-points): 17 s on 4 vCPUs (Intel Xeon).", "r²SCAN+rVV10 single point with band energies, 5 runs (7 atoms, 32 k-points): from 11 s (bands at 252 k-points) to 19 s (bands at 320 k-points) on 16 vCPUs (Intel Xeon), summing to 68 s.", "BoltzTraP2, band interpolation and Boltzmann transport (7 atoms, 4 bands, 716 irreducible k-points): 31 s on 4 vCPUs (AMD EPYC).", "Together these used 21 vCPU-minutes."]}}